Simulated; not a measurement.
{"formula": "Ca4SbAsO", "space_group": "I4mm", "property": "band gap", "method": {"name": "HSE06, without phonons or spin–orbit coupling, but for the values that name the coupling", "program": "dft", "known_error": "In our tests on 150 semiconductors to which it gave 1 to 4 eV, HSE06 missed the measured gap by 0.3 eV on average, and was up to about 1 eV too narrow in ionic ones."}, "notes": ["The change that spin–orbit coupling makes to the gap is from HSE06 made self-consistent with it.", "In our tests on 16 gaps under 4 eV, HSE06 with the coupling was 0.2 eV narrower than measured on average, and it can be 1 eV narrower in an ionic crystal.", "Coordinates of k are in the reciprocal axes of the conventional cell."], "values": {"band_gap_eV": 1.82, "gap_type": "indirect", "valence_top_at": "Γ", "conduction_bottom_at": "zone-boundary point k = (0, 0, 1)", "least_direct_gap_eV": 2.05, "least_direct_gap_at": "zone-boundary point k = (0, 0, 1)", "band_gap_with_spin_orbit_eV": 1.67, "least_direct_gap_with_spin_orbit_eV": 1.89}, "structure": {"cell": {"a": 4.594, "c": 16.121}, "sites": [["Ca", "2a", 0, 0, 0], ["Ca", "2a", 0, 0, 0.3458], ["Ca", "4b", 0, 0.5, 0.1581], ["Sb", "2a", 0, 0, 0.8026], ["As", "2a", 0, 0, 0.5286], ["O", "2a", 0, 0, 0.1462]], "relaxed_in": "r²SCAN", "starting_structure": "a calculated one, made by putting other elements into a structure from the Materials Project or the Crystallography Open Database and relaxing it with the learned potential PET-OMat"}, "ground_state": {"method": "r²SCAN", "program": "dft", "energy_above_hull_meV_per_atom": 1, "band_gap_eV": 1.5, "band_gap_with_spin_orbit_eV": 1.37, "magnetic_order": "none"}, "run_times": {"this_property": ["HSE06 single point with band energies, 2 runs (7 atoms): 7 s (25 k-points, bands at 1 k-point) and 12 s (75 k-points, bands at 2 k-points) on 16 vCPUs (AMD EPYC).", "HSE06+SOC single point with band energies (7 atoms, 25 k-points, bands at 1 k-point): 51 s on 16 vCPUs (AMD EPYC).", "Together these used 19 vCPU-minutes."]}}